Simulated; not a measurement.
{"material": "amorphous B₀.₉Ti₀.₁O₁.₅₅ on monolayer MoS₂", "family": "amorphous insulators on monolayer channels", "design": {"channel": "MoS2", "host": "B", "guest": "Ti", "share": 0.1, "nitrogen": 0}, "what": "one cell of amorphous B₀.₉Ti₀.₁O₁.₅₅", "formula": "Ti5B46O79", "method": "Quenched from the melt with the learned potential PET-MAD, which also gave the vibrations, and relaxed with its cell in r²SCAN (our DFT code). The gap with vibrations is from one snapshot, so its difference from the gap at rest is noisy. A gap is at Γ. It passes over one filled level for every 20 anions, and up to as many empty ones that are spread over fewer than ten atoms. The optical permittivity is from r²SCAN in VASP.", "check_against_measurements": {"summary": "This method failed its check, against 20 barriers for holes by photoemission on MoS₂ and WS₂ of one or more layers. A change of insulator was 1.31 eV off (root mean square), where 0.5 was allowed and predicting no change gives 1.28. The values were 1.0 eV off, and the worst, one each of TiO₂ and ZnO, 2.5 eV. Three changes of channel on silica were 0.95 eV off, against 0.57. Six conduction edges by internal photoemission were from 0.4 eV too low to 1.4 eV too high. These figures are from before hydrogen was tethered to the anions in the melt. The channel's gap, which the barrier for electrons subtracts, is unchecked, as are the density, the permittivity and the bonds.", "properties": {}}, "caveats": ["By our own rule, a cell is partly crystallised if its cations' strongest Bragg peak is over half a perfect crystal's. Glassy ones have 0.15 to 0.4 of it, and some lie between.", "The hybrid's gaps of these glasses can miss those of real films by about 2 eV either way. Silica's is 9.9 eV against a measured 8.9 (Afanas'ev and Stesmans, 2000)."], "quench_ps": 14.1, "partly_crystallised": false, "density_g_cm3": 1.746, "optical_permittivity_zz": 2.147, "gap_ev": {"r2scan": 4.612, "hse06": 5.962, "dielectric_dependent_pbe0": 9.113, "dielectric_dependent_pbe0_with_vibrations": 8.848}, "cations": {"B": {"anions_around": 2.978, "median_bond_angstrom": 1.366}, "Ti": {"anions_around": 4.6, "median_bond_angstrom": 1.834}}, "largest_force_left_ev_angstrom": 0.037, "structure_from_learned_potential": {"lattice_angstrom": [[12.347, 0.0, 0.0], [0.0, 12.347, 0.0], [0.0, 0.0, 12.347]], "sites_fractional": [["O", 0.5858, 0.8106, 0.3155], ["O", 0.0481, 0.9084, 0.0565], ["B", 0.3658, 0.659, 0.7897], ["O", 0.7532, 0.5127, 0.1488], ["O", 0.6336, 0.2686, 0.8482], ["B", 0.6195, 0.9236, 0.1146], ["O", 0.474, 0.1316, 0.676], ["O", 0.8052, 0.9065, 0.4391], ["O", 0.8791, 0.8846, 0.9659], ["B", 0.323, 0.7466, 0.0454], ["O", 0.6908, 0.4096, 0.7292], ["B", 0.9708, 0.0698, 0.5642], ["O", 0.6447, 0.45, 0.9122], ["B", 0.6631, 0.7421, 0.0311], ["O", 0.3736, 0.2552, 0.7723], ["B", 0.1189, 0.2931, 0.8122], ["O", 0.1279, 0.187, 0.779], ["B", 0.1705, 0.9152, 0.6716], ["B", 0.0903, 0.1006, 0.723], ["O", 0.403, 0.1243, 0.3777], ["B", 0.3273, 0.1059, 0.932], ["B", 0.2105, 0.5976, 0.1093], ["B", 0.0555, 0.4734, 0.1342], ["B", 0.4116, 0.7279, 0.6116], ["O", 0.2681, 0.6835, 0.8361], ["O", 0.2299, 0.7056, 0.0887], ["B", 0.1304, 0.4921, 0.314], ["O", 0.984, 0.7784, 0.849], ["O", 0.1742, 0.9127, 0.5614], ["B", 0.7868, 0.5905, 0.0782], ["B", 0.6658, 0.3033, 0.747], ["O", 0.5264, 0.608, 0.4264], ["O", 0.522, 0.9112, 0.1663], ["O", 0.998, 0.9962, 0.2559], ["O", 0.3931, 0.0766, 0.8455], ["O", 0.0969, 0.663, 0.751], ["O", 0.9084, 0.6218, 0.7656], ["O", 0.7868, 0.9964, 0.7735], ["B", 0.8844, 0.803, 0.8923], ["B", 0.2831, 0.6945, 0.4658], ["B", 0.2971, 0.2739, 0.8499], ["Ti", 0.561, 0.3482, 0.1761], ["O", 0.4719, 0.262, 0.2533], ["Ti", 0.6368, 0.6992, 0.3925], ["O", 0.5053, 0.7775, 0.6449], ["B", 0.6581, 0.198, 0.5611], ["B", 0.6959, 0.5266, 0.2438], ["O", 0.4145, 0.8983, 0.3216], ["O", 0.7948, 0.7469, 0.8606], ["O", 0.8639, 0.5616, 0.0041], ["O", 0.3305, 0.8534, 0.0194], ["O", 0.7164, 0.7519, 0.5067], ["O", 0.9955, 0.1072, 0.665], ["O", 0.9797, 0.4213, 0.0726], ["B", 0.1421, 0.9825, 0.4802], ["B", 0.1868, 0.7253, 0.7708], ["O", 0.3666, 0.6529, 0.6788], ["O", 0.2697, 0.5863, 0.4847], ["O", 0.1063, 0.6002, 0.3239], ["O", 0.6864, 0.2504, 0.2663], ["O", 0.5929, 0.6789, 0.9745], ["O", 0.8662, 0.3897, 0.9221], ["B", 0.2868, 0.9446, 0.063], ["O", 0.0252, 0.3462, 0.8314], ["B", 0.8391, 0.0115, 0.4373], ["B", 0.8985, 0.0435, 0.2488], ["B", 0.4101, 0.1745, 0.2769], ["O", 0.0483, 0.041, 0.4904], ["B", 0.4868, 0.6714, 0.9503], ["Ti", 0.0949, 0.9059, 0.1949], ["O", 0.3501, 0.1188, 0.2015], ["B", 0.2889, 0.4972, 0.422], ["O", 0.6745, 0.2321, 0.6628], ["O", 0.2866, 0.0369, 0.0057], ["O", 0.98, 0.04, 0.9288], ["O", 0.4584, 0.6438, 0.847], ["O", 0.1076, 0.5616, 0.0913], ["O", 0.6065, 0.3085, 0.0375], ["O", 0.2946, 0.2117, 0.9414], ["O", 0.8752, 0.2226, 0.8297], ["Ti", 0.8476, 0.0851, 0.8735], ["O", 0.2871, 0.5282, 0.1467], ["B", 0.7662, 0.0599, 0.0945], ["B", 0.4576, 0.5539, 0.3592], ["B", 0.9959, 0.6865, 0.7867], ["B", 0.5071, 0.8734, 0.2692], ["O", 0.7192, 0.6134, 0.3083], ["O", 0.0774, 0.4346, 0.2353], ["O", 0.6999, 0.2542, 0.4708], ["O", 0.7494, 0.6945, 0.0811], ["O", 0.6798, 0.0113, 0.1428], ["B", 0.9232, 0.3164, 0.8611], ["B", 0.6909, 0.2482, 0.3663], ["O", 0.2048, 0.44, 0.377], ["B", 0.7394, 0.9259, 0.7032], ["O", 0.6301, 0.9103, 0.7054], ["O", 0.8406, 0.065, 0.3405], ["B", 0.5206, 0.0653, 0.6028], ["O", 0.4576, 0.4461, 0.129], ["O", 0.2411, 0.9427, 0.1677], ["O", 0.4104, 0.6814, 0.0302], ["B", 0.7746, 0.8424, 0.5259], ["B", 0.9733, 0.9452, 0.9846], ["O", 0.2143, 0.3459, 0.8324], ["B", 0.3953, 0.523, 0.1747], ["O", 0.2198, 0.7456, 0.3904], ["O", 0.4368, 0.5908, 0.2555], ["B", 0.6283, 0.3413, 0.9351], ["O", 0.4881, 0.9601, 0.5892], ["O", 0.6518, 0.8518, 0.0381], ["Ti", 0.3247, 0.0141, 0.3086], ["O", 0.3603, 0.7544, 0.5175], ["B", 0.4152, 0.1518, 0.7661], ["O", 0.8653, 0.0671, 0.5311], ["O", 0.8621, 0.0728, 0.1488], ["O", 0.1982, 0.9905, 0.3865], ["B", 0.8083, 0.6486, 0.808], ["O", 0.7215, 0.584, 0.7985], ["O", 0.6031, 0.1051, 0.5389], ["B", 0.1369, 0.7062, 0.3281], ["B", 0.9057, 0.4577, 0.0001], ["O", 0.3933, 0.4698, 0.3972], ["O", 0.8033, 0.873, 0.6289], ["O", 0.1501, 0.008, 0.7288], ["B", 0.5422, 0.8807, 0.6441], ["O", 0.6203, 0.4522, 0.2703], ["O", 0.2006, 0.8259, 0.7291], ["O", 0.0813, 0.7787, 0.2658], ["O", 0.7611, 0.0945, 0.99], ["B", 0.6868, 0.4816, 0.8142]]}, "structure_after_r2scan": {"lattice_angstrom": [[12.799, -0.408, -0.32], [-0.408, 12.855, 0.16], [-0.32, 0.16, 11.583]], "sites_fractional": [["O", 0.542, 0.7725, 0.3231], ["O", 0.0561, 0.9458, 0.0531], ["B", 0.3879, 0.7218, 0.812], ["O", 0.7534, 0.5046, 0.1527], ["O", 0.633, 0.2858, 0.8284], ["B", 0.6459, 0.9217, 0.1377], ["O", 0.4499, 0.1812, 0.6644], ["O", 0.7552, 0.8844, 0.4363], ["O", 0.8915, 0.8984, 0.9554], ["B", 0.3306, 0.707, 0.0777], ["O", 0.7043, 0.4217, 0.7062], ["B", 0.9762, 0.0482, 0.5475], ["O", 0.6634, 0.4582, 0.8988], ["B", 0.6882, 0.7363, 0.0823], ["O", 0.3566, 0.2474, 0.8095], ["B", 0.1193, 0.2763, 0.8445], ["O", 0.1154, 0.1986, 0.7649], ["B", 0.1834, 0.9411, 0.6649], ["B", 0.0923, 0.1074, 0.7127], ["O", 0.3666, 0.1227, 0.3776], ["B", 0.3375, 0.0557, 0.9207], ["B", 0.2109, 0.5539, 0.1147], ["B", 0.04, 0.4561, 0.1478], ["B", 0.4216, 0.7763, 0.6076], ["O", 0.2915, 0.7336, 0.8541], ["O", 0.2352, 0.6585, 0.0969], ["B", 0.1055, 0.5076, 0.3375], ["O", 0.0003, 0.8012, 0.8509], ["O", 0.1847, 0.9333, 0.5468], ["B", 0.7969, 0.5803, 0.0822], ["B", 0.671, 0.3198, 0.7249], ["O", 0.5074, 0.5775, 0.4611], ["O", 0.5575, 0.9226, 0.1975], ["O", 0.9762, 0.962, 0.2602], ["O", 0.3977, 0.0696, 0.825], ["O", 0.1196, 0.6951, 0.7746], ["O", 0.9382, 0.6372, 0.7755], ["O", 0.7939, 0.0083, 0.7478], ["B", 0.9017, 0.8148, 0.8896], ["B", 0.2872, 0.7134, 0.4586], ["B", 0.2859, 0.2279, 0.8931], ["Ti", 0.5501, 0.3358, 0.1675], ["O", 0.4708, 0.2512, 0.2652], ["Ti", 0.6061, 0.6679, 0.3973], ["O", 0.5114, 0.8395, 0.6234], ["B", 0.6464, 0.215, 0.5349], ["B", 0.6862, 0.5119, 0.2402], ["O", 0.4232, 0.9065, 0.3251], ["O", 0.82, 0.7457, 0.8609], ["O", 0.8669, 0.5513, 0.0056], ["O", 0.3473, 0.8116, 0.0842], ["O", 0.6928, 0.7224, 0.512], ["O", 0.9956, 0.0905, 0.6541], ["O", 0.9577, 0.4085, 0.0861], ["B", 0.1392, 0.9888, 0.4564], ["B", 0.2059, 0.7632, 0.7856], ["O", 0.3888, 0.7128, 0.6949], ["O", 0.2646, 0.6164, 0.5036], ["O", 0.1032, 0.6122, 0.3103], ["O", 0.6766, 0.2293, 0.2263], ["O", 0.595, 0.6915, 0.0407], ["O", 0.8766, 0.3997, 0.8972], ["B", 0.3049, 0.906, 0.0697], ["O", 0.0393, 0.3371, 0.8633], ["B", 0.8194, 0.9722, 0.4255], ["B", 0.8871, 0.0118, 0.2357], ["B", 0.4118, 0.1618, 0.277], ["O", 0.0537, 0.0436, 0.4712], ["B", 0.4965, 0.6886, 0.9934], ["Ti", 0.0966, 0.9202, 0.2031], ["O", 0.3894, 0.092, 0.1886], ["B", 0.2575, 0.5182, 0.4602], ["O", 0.678, 0.2508, 0.6385], ["O", 0.331, 0.9598, 0.972], ["O", 0.9799, 0.0596, 0.9095], ["O", 0.4779, 0.7161, 0.8795], ["O", 0.1097, 0.5193, 0.0892], ["O", 0.593, 0.3212, 0.0205], ["O", 0.2835, 0.1364, 0.9566], ["O", 0.882, 0.2432, 0.7948], ["Ti", 0.8592, 0.1067, 0.8393], ["O", 0.2808, 0.4871, 0.1591], ["B", 0.7739, 0.0601, 0.0624], ["B", 0.4305, 0.5275, 0.3939], ["B", 0.0189, 0.7098, 0.799], ["B", 0.5082, 0.8654, 0.2814], ["O", 0.6838, 0.6012, 0.3007], ["O", 0.05, 0.4399, 0.2649], ["O", 0.7137, 0.2341, 0.4423], ["O", 0.776, 0.6821, 0.0865], ["O", 0.6808, 0.0154, 0.093], ["B", 0.9329, 0.3248, 0.8505], ["B", 0.6936, 0.229, 0.3319], ["O", 0.1622, 0.4688, 0.4298], ["B", 0.7265, 0.9494, 0.6801], ["O", 0.6308, 0.9871, 0.6486], ["O", 0.8179, 0.0228, 0.3201], ["B", 0.4864, 0.1163, 0.5879], ["O", 0.444, 0.4214, 0.1255], ["O", 0.2469, 0.9402, 0.157], ["O", 0.4143, 0.6501, 0.0576], ["B", 0.7336, 0.8203, 0.5316], ["B", 0.9777, 0.9694, 0.9754], ["O", 0.2106, 0.2967, 0.9073], ["B", 0.3869, 0.4842, 0.1847], ["O", 0.233, 0.7506, 0.3625], ["O", 0.4342, 0.5394, 0.2767], ["B", 0.6291, 0.3549, 0.918], ["O", 0.4575, 0.0115, 0.5879], ["O", 0.6992, 0.8358, 0.1197], ["Ti", 0.3285, 0.0022, 0.2962], ["O", 0.3655, 0.7783, 0.5048], ["B", 0.4032, 0.1644, 0.767], ["O", 0.8767, 0.0116, 0.5191], ["O", 0.8662, 0.0521, 0.1276], ["O", 0.1783, 0.984, 0.3481], ["B", 0.8378, 0.6539, 0.8085], ["O", 0.7562, 0.5854, 0.784], ["O", 0.5581, 0.1554, 0.5103], ["B", 0.1426, 0.7127, 0.3044], ["B", 0.902, 0.4527, 0.9965], ["O", 0.3463, 0.4709, 0.4392], ["O", 0.753, 0.8557, 0.6407], ["O", 0.1633, 0.0321, 0.7167], ["B", 0.5329, 0.9439, 0.618], ["O", 0.6235, 0.4262, 0.2659], ["O", 0.2114, 0.8587, 0.7323], ["O", 0.0883, 0.783, 0.2385], ["O", 0.7798, 0.1148, 0.9604], ["B", 0.7101, 0.4888, 0.7975]]}, "run_times": ["r²SCAN and HSE06 on the channel in our DFT code, 2 runs (3 to 12 atoms): 8 to 30 s each on 16 vCPUs (AMD EPYC, Intel Xeon).", "melt, quench and vibrations of the glass with PET-MAD, 6 runs (130 atoms): 2,050 to 2,421 s each on 4 vCPUs (Intel Xeon).", "r²SCAN relaxation of the glass in our DFT code, 6 runs (130 atoms): 234 to 874 s each on 16 vCPUs (AMD EPYC).", "levels of the glass in our DFT code, once with HSE06 and twice with dielectric-dependent PBE0, 6 runs (130 atoms): 256 to 439 s each on 16 vCPUs (AMD EPYC).", "melt and quench of the film with PET-MAD, 16 runs (152 atoms): 2,511 to 3,055 s each on 4 vCPUs (AMD EPYC).", "relaxation of the sheet on the film with PET-MAD and D3, 16 runs (188 atoms): 616 to 870 s each on 4 vCPUs (AMD EPYC).", "r²SCAN+rVV10 relaxation of the stack in our DFT code, 16 runs (188 atoms): 75 to 127 s each on 16 vCPUs (AMD EPYC, Intel Xeon)."]}